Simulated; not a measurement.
{"formula": "CaMgAu2Al", "space_group": "I-4m2", "property": "electric field gradients and quadrupole couplings", "method": {"name": "r²SCAN", "program": "dft", "known_error": "These runs use's own PAW data, which differ from the ground state's."}, "notes": ["The gradients are for atoms at rest. Vzz is the tensor's principal value of largest size. A coupling is the size of eQVzz/h, for the isotope's tabulated quadrupole moment Q (Stone, IAEA, INDC(NDS)-0833, 2021).", "Spin–orbit coupling is left out, which can move the gradients at and beside Au. In our tests it moved some heavy elements' by next to nothing, and Bi's in Bi₂Se₃ by over half."], "caution": "Some of these results are doubtful; see the notes after them.", "values": {"sites": {"Ca": {"Vzz_1e21_V_per_m2": 1.94, "asymmetry": 0.0, "isotope": "43Ca", "quadrupole_coupling_size_MHz": 1.91, "highest_NQR_line_MHz": 0.41}, "Mg": {"Vzz_1e21_V_per_m2": 0.26, "asymmetry": 0.0, "isotope": "25Mg", "quadrupole_coupling_size_MHz": 1.25, "highest_NQR_line_MHz": 0.374}, "Au": {"Vzz_1e21_V_per_m2": 18.0, "asymmetry": 0.73, "Vzz_axis": "at right angles to c", "isotope": "197Au", "quadrupole_coupling_size_MHz": 238, "highest_NQR_line_MHz": 129}, "Al": {"Vzz_1e21_V_per_m2": -0.36, "asymmetry": 0.0, "isotope": "27Al", "quadrupole_coupling_size_MHz": 1.29, "highest_NQR_line_MHz": 0.387}}}, "structure": {"cell": {"a": 4.22, "c": 11.882}, "sites": [["Ca", "2a", 0, 0, 0], ["Mg", "2c", 0, 0.5, 0.25], ["Au", "4e", 0, 0, 0.3838], ["Al", "2d", 0, 0.5, 0.75]], "relaxed_in": "r²SCAN", "starting_structure": "a calculated one from the Alexandria database"}, "ground_state": {"method": "r²SCAN", "program": "dft", "energy_above_hull_meV_per_atom": 34, "magnetic_order": "none"}, "notes_on_the_results": {"notes": ["By Löwdin's projections in the DFT code, Au's d orbitals hold 9.69 electrons, and dxy + dx²−y² − (dxz + dyz)/2 − dz² is −0.04, with z along the axis of Vzz. These counts move charge from anions to cations, so they compare only between sites with like neighbours, and to about 0.03 electron. A positive imbalance makes Vzz more positive, but uneven p orbitals, which aren't counted, often outweigh it.", "The gradient at Au is less sure than the known error says. Those of linear gold(I) were 11 to 38% too small, and those of square-planar gold(III) up to 1.9 mm/s off, most of all where the measured one is near zero.", "At Ca, Mg and Al, a coarser mesh of k-points may change the gradient by up to a quarter, or by 0.04 × 10²¹ V/m² where it is small."]}, "run_times": {"this_property": ["r²SCAN single point with electric field gradients (5 atoms, 4,000 k-points): 34 s on 4 vCPUs (Intel Xeon).", "r²SCAN single point with electric field gradients on a coarser k-mesh as a check (5 atoms, 1,944 k-points): 40 s on 4 vCPUs (Intel Xeon).", "r²SCAN single point (5 atoms, 864 k-points): 19 s on 4 vCPUs (AMD EPYC).", "Together these used 6.2 vCPU-minutes."]}}